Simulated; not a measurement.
{"formula": "C19H14N2", "space_group": "P-1", "property": "orbital make-up of the electronic states", "method": {"name": "r²SCAN+rVV10, with Löwdin's projections of the states", "program": "our DFT code", "known_error": "In our tests on 61 crystals, our DFT code and VASP agreed within 0.05 eV on a centre and 1 point on a share nine times in ten, but another choice of orbitals often changes a share by 10 to 60% of itself, and typically moves a centre by 0.1 eV, or by 0.3 for an early metal's d and 0.7 for a metal's p."}, "notes": ["Our DFT code projects the states on free atoms' orbitals, made orthogonal by Löwdin's method, and our own script averages over energy, so counts and shares are approximate.", "A shell's centre is the mean energy of the middle 80% of its filled states, over all its element's atoms, and its marks are the means around their 10% and 90% points. Its count includes its share of the bonds, so a formally empty shell has one too.", "What a shell has below the lowest energy that is counted, as in the 2s bands of N, O and F, is left out, so its count can be short.", "Energies are from the valence-band top, and states are counted down to −12 eV. A shell may have gaps between its marks, so its centre is a mean and needn't be a level. Weight in a distant band can pull a mark far out, and the centre too.", "The shares of the highest filled and the lowest empty state are means over any states that are degenerate with them. Those within 0.3 eV can differ, since a flatter band nearby can outweigh that state.", "The rest of the states lies in shells that aren't named, such as most elements' outer s, or in no orbital, as between the atoms.", "The remaining notes are on the crystal's structure and ground state.", "In a crystal of molecules, the gap in r²SCAN+rVV10 was typically 35 to 45% narrower than by G₀W₀ in our tests."], "values": {"filled_shells": {"C 2p": {"electrons_per_atom": 2.8, "centre_eV": -4.65, "lower_mark_eV": -9.3, "upper_mark_eV": -1.0}, "H 1s": {"electrons_per_atom": 0.7, "centre_eV": -5.44, "lower_mark_eV": -9.5, "upper_mark_eV": -2.9}, "N 2p": {"electrons_per_atom": 3.6, "centre_eV": -3.13, "lower_mark_eV": -7.2, "upper_mark_eV": -0.6}}, "shares_within_0.3_eV_of_the_valence_band_top_percent": {"C 2p": 95, "N 2p": 3, "H 1s": 1, "the rest": 1}, "shares_within_0.3_eV_of_the_conduction_band_bottom_percent": {"C 2p": 77, "N 2p": 19, "H 1s": 1, "the rest": 4}, "shares_of_the_highest_filled_state_percent": {"C 2p": 96, "N 2p": 2, "H 1s": 1, "the rest": 1}, "shares_of_the_lowest_empty_state_percent": {"C 2p": 77, "N 2p": 19, "H 1s": 1, "the rest": 4}}, "structure": {"cell": {"a": 7.908, "b": 9.691, "c": 9.774, "alpha": 63.08, "beta": 84.7, "gamma": 86.44}, "sites": [["C", "2i", 0.0127, 0.3007, 0.2187], ["C", "2i", 0.0595, 0.8099, 0.1694], ["C", "2i", 0.0612, 0.7458, 0.3295], ["C", "2i", 0.0778, 0.1576, 0.3212], ["C", "2i", 0.0832, 0.2034, 0.8953], ["C", "2i", 0.082, 0.329, 0.5763], ["C", "2i", 0.1133, 0.4303, 0.1591], ["C", "2i", 0.2095, 0.7531, 0.3976], ["C", "2i", 0.2239, 0.3415, 0.6424], ["C", "2i", 0.2262, 0.2801, 0.8024], ["C", "2i", 0.2418, 0.1467, 0.3668], ["C", "2i", 0.2795, 0.4202, 0.2016], ["C", "2i", 0.3414, 0.2771, 0.3087], ["C", "2i", 0.3584, 0.93, 0.7868], ["C", "2i", 0.3774, 0.2951, 0.8715], ["C", "2i", 0.3849, 0.5597, 0.1316], ["C", "2i", 0.4247, 0.8045, 0.931], ["C", "2i", 0.4304, 0.1765, 0.0089], ["C", "2i", 0.4727, 0.429, 0.8], ["H", "2i", 0.0008, 0.0554, 0.3657], ["H", "2i", 0.0645, 0.5416, 0.0787], ["H", "2i", 0.0818, 0.1585, 1.0191], ["H", "2i", 0.0805, 0.3763, 0.4527], ["H", "2i", 0.1153, 0.6887, 0.8173], ["H", "2i", 0.1711, 0.8662, 0.0972], ["H", "2i", 0.2359, 0.9753, 0.813], ["H", "2i", 0.2934, 0.0357, 0.4462], ["H", "2i", 0.3359, 0.3963, 0.5693], ["H", "2i", 0.3357, 0.8832, 0.7076], ["H", "2i", 0.3618, 0.0694, 0.0685], ["H", "2i", 0.4452, 0.0261, 0.7291], ["H", "2i", 0.4347, 0.5237, 0.6936], ["H", "2i", 0.4683, 0.2661, 0.3459], ["N", "2i", 0.3308, 0.7569, 0.4537], ["N", "2i", 0.3355, 0.6749, -0.0006]], "relaxed_in": "r²SCAN+rVV10", "starting_structure": "a measured one from the Crystallography Open Database"}, "ground_state": {"method": "r²SCAN+rVV10", "program": "our DFT code", "energy_above_hull_meV_per_atom": 187, "magnetic_order": "none"}, "notes_on_the_results": {"notes": ["The remaining notes are on the crystal's structure and ground state.", "Its volume ends 5% smaller than in the measured structure from which it began. The calculation leaves out thermal and zero-point expansion."]}, "run_times": {"this_property": ["Our DFT code, r²SCAN+rVV10 single point with density of states (70 atoms, 36 k-points, 7×7×7 k-mesh for the density of states): 5.7 min on 16 vCPUs (AMD EPYC)."]}}